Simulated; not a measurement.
{"formula": "AgInTe2", "space_group": "I-42d", "property": "Seebeck coefficient against doping and temperature", "of": {"carriers": "electrons"}, "method": {"name": "Boltzmann equation at a constant relaxation time, on r²SCAN's bands with spin–orbit coupling and without rVV10", "program": "The DFT code and BoltzTraP2 26.3.1", "known_error": "In our tests on 18 doped crystals with gaps under 1 eV in r²SCAN, it missed 76 measured coefficients by 24 μV/K in the median, and nine in ten by under 100."}, "notes": ["BoltzTraP2 interpolated the bands from 111 k-points that symmetry leaves distinct, and misses further points near the edges by about 2 meV.", "The undoped values hang on the gap, and the coefficient above all on the assumption that electrons and holes have the same relaxation time. At 300 K they hold only for a perfect crystal, since a real one's defects can outnumber so few carriers.", "Each mass is that of one parabolic band with as many electrons and the same conductivity or Seebeck coefficient. Those are of the electrons alone, and count the undoped crystal's own among them.", "The values without an axis are for grains of all orientations side by side.", "While one sign of carrier conducts, the coefficient depends on how the relaxation time changes with energy, and not on its length. The second set of values has scattering in proportion to the density of states, which in doped crystals missed measurements by more, nearly always falling short, and sometimes had the wrong sign.", "Doping only moves the Fermi level in the static crystal's bands, which is crude at 10²¹ per cm³. Phonon drag and polarons are left out, and whether the crystal can be so doped or so heated isn't calculated.", "The remaining notes are on the crystal's structure and ground state.", "r²SCAN+rVV10 puts Cu's and Ag's filled d levels too high, so such a compound's gap is typically 0.6 to 1.1 eV too narrow, and can close.", "With spin–orbit coupling a gap in r²SCAN+rVV10 is usually too narrow, so it needn't be nearer the real one than the gap without."], "caution": "Some of these results are doubtful; see the notes after them.", "values": {"net_doping_per_cm3": [1e+18, 1e+19, 1e+20, 1e+21], "seebeck_coefficient_microvolt_per_K": {"300 K": [-153, -51, null, null], "600 K": [-242, -102, null, null], "900 K": [-213, -149, -88, null]}, "seebeck_coefficient_with_scattering_by_density_of_states_microvolt_per_K": {"300 K": [-95, -10, null, null], "600 K": [-170, -33, null, null], "900 K": [-187, -64, 25, null]}, "seebeck_coefficient_by_axis_microvolt_per_K": {"a": {"300 K": [-154, -52, null, null], "600 K": [-243, -102, null, null], "900 K": [-214, -151, -94, null]}, "c": {"300 K": [-152, -50, null, null], "600 K": [-240, -100, null, null], "900 K": [-210, -146, -75, null]}}, "conductivity_over_relaxation_time_1e18_per_ohm_m_s": {"300 K": [0.37, 2.5, null, null], "600 K": [0.32, 2.3, null, null], "900 K": [0.44, 2.1, 10, null]}, "conductivity_over_relaxation_time_by_axis_1e18_per_ohm_m_s": {"a": {"300 K": [0.36, 2.5, null, null], "600 K": [0.31, 2.3, null, null], "900 K": [0.43, 2.1, 10, null]}, "c": {"300 K": [0.39, 2.6, null, null], "600 K": [0.33, 2.4, null, null], "900 K": [0.45, 2.1, 9.8, null]}}, "undoped_seebeck_coefficient_microvolt_per_K": {"300 K": -518, "600 K": -258, "900 K": -169}, "undoped_seebeck_coefficient_with_scattering_by_density_of_states_microvolt_per_K": {"300 K": -679, "600 K": -334, "900 K": -220}, "undoped_seebeck_coefficient_by_axis_microvolt_per_K": {"a": {"300 K": -541, "600 K": -260, "900 K": -170}, "c": {"300 K": -478, "600 K": -254, "900 K": -166}}, "undoped_conductivity_over_relaxation_time_1e18_per_ohm_m_s": {"300 K": 0.00031, "600 K": 0.047, "900 K": 0.31}, "undoped_conductivity_over_relaxation_time_by_axis_1e18_per_ohm_m_s": {"a": {"300 K": 0.0003, "600 K": 0.046, "900 K": 0.31}, "c": {"300 K": 0.00033, "600 K": 0.049, "900 K": 0.32}}, "undoped_carriers_of_each_sign_per_cm3": {"300 K": 650000000000000.0, "600 K": 1.3e+17, "900 K": 1e+18}, "fermi_level_above_the_conduction_band_bottom_eV": {"300 K": [0.04, 0.21, null, null], "600 K": [0.0, 0.18, null, null], "900 K": [-0.04, 0.15, 0.49, null]}, "conductivity_mass_in_electron_masses": {"300 K": [0.076, 0.11, null, null], "600 K": [0.091, 0.12, null, null], "900 K": [0.11, 0.14, 0.28, null]}, "seebeck_mass_in_electron_masses": {"300 K": [0.063, 0.08, null, null], "600 K": [0.07, 0.085, null, null], "900 K": [0.082, 0.095, 0.22, null]}, "highest_power_factor_over_relaxation_time_1e10_W_per_m_K2_s": {"300 K": 0.88, "600 K": 2.5, "900 K": 7.8}, "doping_at_that_power_factor_per_cm3": {"300 K": 1e+18, "600 K": 6e+18, "900 K": 1e+20}, "seebeck_coefficient_at_that_power_factor_microvolt_per_K": {"300 K": -132, "600 K": -127, "900 K": -88}, "with_a_coefficient_of_at_least_100_microvolt_per_K": {"highest_power_factor_over_relaxation_time_1e10_W_per_m_K2_s": {"900 K": 5.1}, "doping_at_that_power_factor_per_cm3": {"900 K": 3e+19}, "seebeck_coefficient_at_that_power_factor_microvolt_per_K": {"900 K": -101}}, "gap_of_these_bands_eV": 0.4}, "structure": {"cell": {"a": 6.481, "c": 12.74}, "sites": [["Ag", "4a", 0, 0, 0], ["In", "4b", 0, 0, 0.5], ["Te", "8d", 0.2459, 0.25, 0.125]], "relaxed_in": "r²SCAN+rVV10", "starting_structure": "a measured one from the Crystallography Open Database"}, "ground_state": {"method": "r²SCAN+rVV10", "program": "dft", "energy_above_hull_meV_per_atom": 0, "magnetic_order": "none"}, "notes_on_the_results": {"notes": ["The undoped crystal's own electrons and holes change the coefficient by 10 μV/K or more up to 10¹⁸ per cm³ at 900 K, and the second set's often at heavier doping and lower temperature too. Those values hang on the gap, and on giving electrons and holes the same relaxation time. r²SCAN usually makes a gap too narrow. HSE06 gives these bands a gap of 0.79 eV.", "The bands have a gap of 0.40 eV, against a gap of 0.59 eV without spin–orbit coupling.", "Within 0.3 eV of their bottom, the conduction bands have minima at Γ (one valley).", "A null Seebeck coefficient at one doping is where the Fermi level would lie over 0.5 eV beyond the gap, which wasn't calculated.", "The highest power factor is sought among the dopings of 10¹⁷ to 10²¹ per cm³ that give the coefficient the carriers' own sign, and leave the Fermi level within 0.5 eV of the gap. At 900 K it is still rising at one of those limits. At 900 K its coefficient is under 100 μV/K in size, so the carriers' own conduction of heat would leave a poor thermoelectric."]}, "run_times": {"this_property": ["r²SCAN single point, 2 runs (8 atoms): 4 s (32 k-points) and 7 s (147 k-points) on 4 vCPUs (AMD EPYC).", "r²SCAN single point with band energies, 2 runs (8 atoms, 5×5×5 k-mesh): 19 s (bands at 3 k-points) and 52 s (bands at 61 k-points) on 4 vCPUs (Intel Xeon).", "r²SCAN+SOC single point with band energies, 4 runs (8 atoms, 75 k-points): from 42 s (bands at 60 k-points) to 58 s (bands at 20 k-points) on 16 vCPUs, summing to 3.3 min.", "BoltzTraP2, band interpolation and Boltzmann transport (8 atoms, 10 bands, 111 irreducible k-points): 6 s on 4 vCPUs (Intel Xeon).", "BoltzTraP2, band interpolation and search for valleys (8 atoms, 10 bands, 111 irreducible k-points): 7 s on 4 vCPUs (Intel Xeon).", "Together these used 59 vCPU-minutes."]}}